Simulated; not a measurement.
{"formula": "MgHg3Te4", "space_group": "P-43m", "property": "point defect", "of": {"defect": "Hg on Te's site"}, "method": {"name": "HSE06 supercell at one k-point, with the atoms held where r²SCAN+rVV10 left them after a search in PBEsol, and corrected for its size", "program": "VASP 6.6.1, with our DFT code for the band gap and the permittivities, and pydefect 0.10.1 for the correction", "known_error": "This sort of defect wasn't checked systematically, but donors' levels deeper than 0.1 eV were 0.3 eV from measured ones on average, and anion vacancies' 0.5 eV."}, "notes": ["Charges from +2 to −4 were calculated, in a supercell of 48 atoms whose images lie 11.3 Å apart. There, at one mean-value k-point, away from Γ, VASP relaxed 26 defect structures with PBEsol, and then, with r²SCAN+rVV10, the best at each charge that the defect held. A relaxation stops, often at its first step in the second functional, once it is predicted to gain under 4 meV more in the first or 8 meV in the second, and that gain is counted. One that runs out of steps may have up to 50 meV left. The size correction (after Kumagai and Oba) uses a static permittivity of 16.8, from our DFT code's perturbation theory with r²SCAN. That functional gives this crystal a direct gap of only 0.40 eV, so the permittivity is a rough one, from a coarse k-mesh that avoids the points of high symmetry.", "Only the nearest neighbours are listed, so longer bonds may be left out.", "A shallow level's depth isn't the hybrid's own, since the model takes its mass and permittivity from the study in r²SCAN.", "The remaining notes are on the crystal's structure and ground state.", "The ground state's two gaps alone don't show whether spin–orbit coupling has inverted the bands.", "With spin–orbit coupling a gap in r²SCAN+rVV10 is usually too narrow, unless the bands are inverted, so it needn't be nearer the real one than the gap without."], "caution": "Some of these results are doubtful; see the notes after them.", "structure": {"cell": {"a": 6.504}, "sites": [["Mg", "1a", 0, 0, 0], ["Hg", "3c", 0, 0.5, 0.5], ["Te", "4e", 0.2473, 0.2473, 0.2473]], "relaxed_in": "r²SCAN+rVV10", "starting_structure": "a calculated one, made by putting other elements into a structure from the Materials Project or the Crystallography Open Database and relaxing it with the learned potential PET-OMat"}, "values": {"host_band_gap_eV": 0.77, "stable_charges": [2, 1, 0], "transition_levels": [{"charges": "+2/+1", "above_valence_band_eV": 0.75, "below_conduction_band_eV": 0.01, "kind": "shallow donor"}, {"charges": "+1/0", "above_valence_band_eV": 0.77, "below_conduction_band_eV": 0.0, "kind": "shallow donor"}]}, "ground_state": {"method": "r²SCAN+rVV10", "program": "our DFT code", "energy_above_hull_meV_per_atom": 13, "magnetic_order": "none"}, "notes_on_the_results": {"notes": ["VASP then ran HSE06 on three of the defect's structures and on the perfect cell, with the atoms held. Those are the states that were stable in r²SCAN or might become so, and the hybrid hasn't tested any other charge. The valence-band top is the perfect cell's highest level, moved by r²SCAN's step from its k-point to the true top, and the gap of 0.8 eV is HSE06's by our DFT code. These values leave out spin–orbit coupling, which narrows the ground state's gap by 0.24 eV.", "As the Fermi level rises through the gap, the defect's charge goes from +2 to +1, then 0. (+2/+1) is shallow: no deeper state of its electron was found, and a hydrogen-like model with a calculated band mass of 0.07 free-electron masses binds it by roughly 0.013 eV. (+1/0) is shallow: no deeper state of its electron was found, and a hydrogen-like model with a calculated band mass of 0.07 free-electron masses binds it by under 0.01 eV. No negative state was found to be stable in the gap.", "Counting from the valence-band top, the study from r²SCAN+rVV10's energies, in the same gap, has (+2/0) at 0.53 eV.", "At a charge of +2, it has 1 Mg at 2.93 Å and 2 Hg at 3.21 Å, where Te had 1 Mg at 2.79 Å and 3 Hg at 2.83 Å (of which 1 Hg is now 4.20 Å away), and lies 0.8 Å off the site.", "Another form of this crystal is 1 meV per atom lower, so this one may be unstable to a distortion that this supercell can't hold.", "The remaining notes are on the crystal's structure and ground state.", "In r²SCAN+rVV10, a gap as narrow as this crystal's is often half the real one, or less."]}, "run_times": {"this_property": ["Our DFT code, r²SCAN single point, 2 runs (8 atoms): 5 s (32 k-points) and 10 s (128 k-points) on 4 vCPUs (Intel Xeon 6975P-C).", "Our DFT code, r²SCAN single point with band energies, 3 runs (8 atoms, 5×5×5 k-mesh): from 7 s (bands at 4 k-points) to 26 s (bands at 36 k-points) on 4 vCPUs, summing to 45 s.", "Our DFT code, HSE06 single point with band energies (8 atoms, 54 k-points, bands at 1 k-point): 41 s on 16 vCPUs (AMD EPYC).", "Our DFT code, r²SCAN DFPT permittivity and Born charges with their ground state (8 atoms, 32 k-points): 5.0 min on 4 vCPUs (Intel Xeon 6975P-C).", "Our DFT code, r²SCAN DFPT Γ-point phonons with their ground state (8 atoms, 32 k-points): 13 min on 4 vCPUs (Intel Xeon 6975P-C).", "pydefect, finite-size charge corrections, 31 runs: 2 to 3 s each on 4 vCPUs (AMD EPYC), summing to 81 s.", "Its runs, timed or not, include those on the perfect crystal, and the semilocal search for the defect's structures."]}}